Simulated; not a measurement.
{"formula": "BaAl4Sb2O12", "space_group": "I4/m", "property": "electronic permittivity and Born charges", "method": {"name": "HSE06 perturbation theory, with the ions held, on the structure from r²SCAN", "program": "dft", "known_error": "In our tests of HSE06 on 19 crystals without moments, the electronic permittivity was typically 2% from the measured one, and at worst 35% too low."}, "notes": ["The indices and the reflectance, at normal incidence, hold well below the gap and above the vibrations, and the polarisability is by Clausius and Mossotti's relation. A single permittivity is a mean over directions, and the single index and the reflectance follow from the mean electronic permittivity. The principal indices are listed lowest first, and the birefringence is their spread.", "Tensors have x along a and y in the plane of a and b, and a Born tensor is that of the atom at its site's listed position, with a row for each direction of the field. An element's sites are numbered in the structure's order.", "The structure's stability wasn't tested in HSE06.", "The values leave out spin–orbit coupling.", "The remaining notes are on the crystal's structure and ground state.", "The gap in r²SCAN is typically 20 to 30% too narrow, by our tests."], "structure": {"cell": {"a": 9.88, "c": 8.784}, "sites": [["Ba", "4e", 0, 0, 0.2153], ["Al", "16i", 0.1499, 0.3341, 0.1654], ["Sb", "8h", 0.1628, 0.6495, 0], ["O", "8h", 0.1495, 0.1997, 0], ["O", "8h", 0.1582, 0.4525, 0], ["O", "16i", 0.0382, 0.6688, 0.1743], ["O", "16i", 0.1564, 0.2024, 0.3315]], "relaxed_in": "r²SCAN", "starting_structure": "a calculated one from the Materials Project"}, "values": {"electronic_permittivity": 3.24, "refractive_index": 1.8, "principal_refractive_indices": [1.788, 1.788, 1.824], "birefringence": 0.037, "reflectance_below_the_gap": 0.082, "electronic_polarisability_Å3_per_formula_unit": 21.9, "electronic_permittivity_tensor": [[3.2, 0, 0], [0, 3.2, 0], [0, 0, 3.33]], "born_charges_e": [{"site": "Ba", "mean": 2.86, "tensor": [[3.19, -0.06, 0], [0.06, 3.19, 0], [0, 0, 2.19]]}, {"site": "Al", "mean": 2.99, "tensor": [[3.04, -0.32, -0.13], [-0.32, 2.68, -0.19], [0.12, 0.08, 3.26]]}, {"site": "Sb", "mean": 4.54, "tensor": [[4.17, 0.44, 0], [0.35, 4.49, 0], [0, 0, 4.96]]}, {"site": "O1", "mean": -2.04, "tensor": [[-2.13, 0.2, 0], [0.13, -1.97, 0], [0, 0, -2.01]]}, {"site": "O2", "mean": -1.98, "tensor": [[-1.3, 0, 0], [-0.03, -2.67, 0], [0, 0, -1.98]]}, {"site": "O3", "mean": -1.99, "tensor": [[-2.45, 0.05, 0.15], [0.02, -1.39, -0.02], [0.07, -0.01, -2.12]]}, {"site": "O4", "mean": -1.98, "tensor": [[-1.89, 0.03, -0.13], [0.13, -1.89, -0.29], [-0.07, -0.27, -2.17]]}]}, "ground_state": {"method": "r²SCAN", "program": "dft", "energy_above_hull_meV_per_atom": 0, "magnetic_order": "none"}, "run_times": {"this_property": ["HSE06 single point (38 atoms, 2×2×2 k-mesh): 17 s on 16 vCPUs (AMD EPYC).", "HSE06 DFPT permittivity and Born charges with their ground state (38 atoms, 2×2×2 k-mesh): 9.1 min on 16 vCPUs (AMD EPYC).", "Together these used 2.5 vCPU-hours."]}}